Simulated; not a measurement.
{"subject": "A step of wet etching: the Si–Br bond of Si(SiH₃)₃–Br, attacked in water by HF₂⁻, with 1 further water molecule", "context": "The cluster is a free molecule that stands for one site of silicon after a halogen's etch, with no lattice to hold it. The etchant is met in buffered and dilute HF. Clusters and etchants are crossed systematically, so this needn't be a workable etch, and one step's rate isn't a film's etch rate.", "cluster_smiles": "[SiH3][Si:1]([SiH3])([SiH3])[Br:2]", "etchant_smiles": "[F-:3].F", "numbered_atoms": "1 is the centre, 2 leaves it, and 3 or an atom like it attacks. Protons on N, O, S and halogens are free to move, so the names are of the starting forms.", "total_charge": -1, "method": {"search": "A learned potential (OrbMol-v2), with a correction for the solvent that we fitted to DFT, searched at random for the complexes, intermediates and saddles, with protons passing directly or by way of the other molecules. It kept only paths on which the named etchant breaks the named bond, though a water may bind the centre too, and which leave the cluster's other bonds whole. So an attack by another of the molecules, on another bond or on a capping group may be faster. Most of that search ran on a quicker network that we taught to copy the potential, which then refined the lowest. All structures are closed shells, so no path by way of radicals, or of the solid's own electrons and holes, was searched.", "structures_and_vibrations": "B3LYP-D4 in PySCF, in a C-PCM continuum of water with SMD's radii (but at least 2 Å for metals), then converged the lowest candidates, followed each saddle downhill to both its ends by relaxations in short steps, and gave the vibrations, by differences of its forces. Its basis is def2-SVP on H to F, and def2-TZVP on heavier atoms without the main groups' f functions, with diffuse functions on N, chalcogens and halogens. Every structure, vibration and energy here is from DFT or beyond. ", "energies": "Final energies are single points by PySCF, in the def2-TZVPD basis with density fitting, in SMD's continuum of water at 25 °C, with SMD18's radii for Br and I and at least 2 Å for each metal. Elements past Kr have def2's scalar-relativistic core potentials, and there is no other relativity, no spin–orbit coupling and no counterpoise correction. The second continuum is C-PCM, with 1.2 times the van der Waals radii (1.32 Å for H, and at least 2.4 Å for metals) and no surface tensions. The values in a vacuum are on the same structures. There most ions with two or more negative charges don't bind their last electrons, which only the basis holds in. CCSD(T) is a composite estimate of its basis limit in a vacuum, with ωB97M-V's solvation energy added: Hartree–Fock in quadruple zeta, MP2's correlation extrapolated from triple and quadruple zeta (both by PySCF), and Psi4's DLPNO-CCSD(T) less its local MP2 in triple zeta, with its normal cut-offs, but for a tight one on pairs and looser ones on triples. The bases are jun-cc-pV(n+d)Z for H, B to F and Al to Cl, cc-pwCVnZ for the d block, and aug-cc-pwCVnZ less its highest diffuse shell for the heavier p block, with core potentials from Cu on. The d block's outer cores and the heavier p block's d shells are correlated, and other cores are frozen. On 14 small reactions of ours, the local approximation was 0.014 eV (0.6% of their mean size) from canonical CCSD(T) on average, and at most 0.04 eV (3%), and bound every complex a little too weakly.", "charges_and_bond_orders": "Charges, Wiberg's bond orders (both in intrinsic atomic orbitals) and frontier levels are ωB97M-V's in SMD. Atoms are numbered by their lines in that point's own structure, and angles are in degrees.", "free_energies": "A free energy adds to each method's energy the zero-point and thermal terms of a rigid rotor and harmonic oscillator, with Grimme's free-rotor entropy for soft modes, at 1 mol/L. Each state is the lowest arrangement that was found for it, with no symmetry number or entropy of conformers, so values are for one bond. Changes of conformer and of hydrogen bonds, the moves of protons away from an intermediate's centre or within the reactants' and products' complexes, and a metal's uptake of water are all taken to be fast.", "barriers_and_rates": "The barrier is the largest rise in free energy along the path, from the separate reactants, their complex, or any intermediate that is reached before that rise's top. B3LYP-D4, with estimated thermal terms, judges which minima off the path are so reached. But where such a minimum seemed deep enough to raise the barrier, and its way in lay within about 30 kJ/mol of that top, ωB97M-V at 25 °C settles it for all methods. Every method's barrier is along the path that is lowest by ωB97M-V, which needn't be its own lowest. Rates are Eyring's, with no tunnelling or recrossing. The continuum is that of pure water at 25 °C at every temperature, which is a rough stand-in for a hot or concentrated bath, and its own entropy is counted in the energy. Bringing molecules together costs a gas's entropy here, so a barrier from the separate reactants probably grows too fast with temperature, by roughly 15 kJ/mol in 100 K, and these rates give no reliable activation energy."}, "known_errors": "These calculations missed their check against measurements, in every method. On 31 measured rates of molecules in water, ωB97M-V's barriers are 13 kJ/mol (17%) off on average, which is over a hundredfold in rate. It orders 49 of 53 clearly different pairs of molecules' rates rightly, but its differences are about as far off as the measured ones are large. Against 19 etch rates of Si, Ge and their compounds, each taken as one site's barrier, it's 27 kJ/mol (30%) off, and orders only 16 of 21 clear pairs rightly, so it doesn't predict selectivities. Its 22 activation energies are 30 kJ/mol (51%) too low on average. No molecule tested an oxidation, fluoride's attack on Si, or any bond of Si or Ge but Si–O, and nothing tested HfO₂, ZrO₂, a low-k film or any III–V compound but AlN. The continuum alone hydrates a small ion too weakly, so with few waters the separate reactants lie too high, by tens of kJ/mol where there are none, and the levels above them are too low. The barrier can still be much higher, with so little water to carry a proton or hydrate the group that leaves. In our own tests, three new searches in place of the one, with an earlier and less thorough way of following them up, moved 102 barriers by 4 kJ/mol (6%) on average, 13 of them by over 10, and by at most 26. Converging and vibrating the structures again in a triple-zeta basis on every atom moved 21 smaller cases' barriers by 1.2 kJ/mol (1.4%) on average, and by at most 4. The forces leave out the grid's response. Adding it, on a finer grid, moved 34 structures' free energies by 0.3 kJ/mol on average (0.4% of a typical barrier), and by at most 3.", "separate_reactants": {"about": "The zero of every level is the cluster alone at 1 mol/L, and the etchant together with its waters at 1 mol/L, each in the continuum.", "cluster": {"centre": "Si2", "centre's_charge": 0.14, "centre's_neighbours": [{"atoms": "Si2–Br5", "group": "Br, which leaves", "length_ang": 2.303, "bond_order": 0.86, "charge": -0.32, "hydrogen_bonds_accepted": 0}, {"atoms": "Si2–Si1", "group": "SiH₃", "length_ang": 2.346, "bond_order": 0.97, "charge": 0.42, "angle_from_the_leaving_atom": 106}, {"atoms": "Si2–Si3", "group": "SiH₃", "length_ang": 2.346, "bond_order": 0.97, "charge": 0.42, "angle_from_the_leaving_atom": 106}, {"atoms": "Si2–Si4", "group": "SiH₃", "length_ang": 2.346, "bond_order": 0.97, "charge": 0.42, "angle_from_the_leaving_atom": 106}], "highest_filled_eV": -9.547, "lowest_empty_eV": 0.407}, "etchant_with_its_waters": {"molecules": "HF₂⁻ + H₂O", "highest_filled_eV": -11.22, "imaginary_modes_counted_as_real_per_cm": ["16i"]}}, "mechanism": "associative: the centre takes a new group, and the bond breaks afterwards", "lowest_path_found": [{"point": "the reactants' complex", "molecules": "Si₄H₉Br + HF₂⁻ + H₂O", "free_energy_at_25_C_kJ_per_mol": {"ωB97M-V": 29.5, "PBE0-D3(BJ)": 36.3, "r²SCAN-D4": 32.8, "LC-ωPBE-D3(BJ)": 35.3, "ωB97M-V in C-PCM": 25.8}, "energy_without_thermal_terms_by_ωB97M-V_kJ_per_mol": -24.5, "centre": "Si2", "centre's_charge": 0.17, "centre's_neighbours": [{"atoms": "Si2–Br5", "group": "Br, which leaves", "length_ang": 2.369, "bond_order": 0.75, "charge": -0.41, "hydrogen_bonds_accepted": 0}, {"atoms": "Si2–Si1", "group": "SiH₃", "length_ang": 2.344, "bond_order": 0.97, "charge": 0.44, "angle_from_the_leaving_atom": 103}, {"atoms": "Si2–Si3", "group": "SiH₃", "length_ang": 2.343, "bond_order": 0.98, "charge": 0.43, "angle_from_the_leaving_atom": 98}, {"atoms": "Si2–Si4", "group": "SiH₃", "length_ang": 2.343, "bond_order": 0.97, "charge": 0.43, "angle_from_the_leaving_atom": 103}]}, {"point": "held point 1", "what": "No lower saddle was found for this part, in which Si2–F6 forms. In its place this is the structure relaxed with Si2–F6 held apart, from which DFT falls to the bonded side when it's let go.", "force_left_on_that_bond_eV_per_ang": 0.04, "free_energy_at_25_C_kJ_per_mol": {"ωB97M-V": 27.2, "PBE0-D3(BJ)": 32.8, "r²SCAN-D4": 28.1, "LC-ωPBE-D3(BJ)": 32.5, "ωB97M-V in C-PCM": 31.7}, "energy_without_thermal_terms_by_ωB97M-V_kJ_per_mol": -24.5, "note": "By ωB97M-V, with the thermal terms, it lies under a neighbouring minimum, and so is no barrier from that side.", "centre": "Si2", "centre's_charge": 0.15, "centre's_neighbours": [{"atoms": "Si2–Br5", "group": "Br, which leaves", "length_ang": 2.318, "bond_order": 0.84, "charge": -0.34, "hydrogen_bonds_accepted": 0}, {"atoms": "Si2–Si1", "group": "SiH₃", "length_ang": 2.344, "bond_order": 0.97, "charge": 0.44, "angle_from_the_leaving_atom": 104}, {"atoms": "Si2–Si3", "group": "SiH₃", "length_ang": 2.347, "bond_order": 0.98, "charge": 0.41, "angle_from_the_leaving_atom": 104}, {"atoms": "Si2–Si4", "group": "SiH₃", "length_ang": 2.344, "bond_order": 0.97, "charge": 0.43, "angle_from_the_leaving_atom": 104}, {"atoms": "Si2–F6", "group": "F", "length_ang": 3.279, "bond_order": 0, "charge": -0.64, "hydrogen_bonds_accepted": 2, "angle_from_the_leaving_atom": 141}]}, {"point": "intermediate 1", "what": "an adduct", "molecules": "Si₄H₉BrF⁻ + HF + H₂O", "free_energy_at_25_C_kJ_per_mol": {"ωB97M-V": -15.3, "PBE0-D3(BJ)": 0.3, "r²SCAN-D4": -3.9, "LC-ωPBE-D3(BJ)": 0.6, "ωB97M-V in C-PCM": -20.9}, "energy_without_thermal_terms_by_ωB97M-V_kJ_per_mol": -72.3, "centre": "Si2", "centre's_charge": 0.39, "centre's_neighbours": [{"atoms": "Si2–Br5", "group": "Br, which leaves", "length_ang": 2.815, "bond_order": 0.31, "charge": -0.66, "hydrogen_bonds_accepted": 0}, {"atoms": "Si2–Si1", "group": "SiH₃", "length_ang": 2.34, "bond_order": 0.98, "charge": 0.41, "angle_from_the_leaving_atom": 82}, {"atoms": "Si2–Si3", "group": "SiH₃", "length_ang": 2.34, "bond_order": 0.98, "charge": 0.4, "angle_from_the_leaving_atom": 82}, {"atoms": "Si2–Si4", "group": "SiH₃", "length_ang": 2.34, "bond_order": 0.98, "charge": 0.41, "angle_from_the_leaving_atom": 82}, {"atoms": "Si2–F6", "group": "F", "length_ang": 1.783, "bond_order": 0.41, "charge": -0.58, "hydrogen_bonds_accepted": 2, "angle_from_the_leaving_atom": 180}]}, {"point": "held point 2", "what": "No clearly lower saddle was found for this part, in which Si2–Br5 breaks. So B3LYP-D4 held that bond at a series of lengths, and relaxed each structure from its neighbour, starting from an arrangement that the learned potential had searched for. All of that scan lies under a minimum with the bond whole, in another arrangement, so this is that minimum, with the bond held. Any barrier between the two arrangements isn't counted.", "scan's_lengths_ang": [2.83, 2.86, 3.01], "scan's_B3LYP-D4_energies_above_a_minimum_with_the_bond_whole_kJ_per_mol": [-18.5, -19.7, -22.4], "free_energy_at_25_C_kJ_per_mol": {"ωB97M-V": -14.8, "PBE0-D3(BJ)": 0.8, "r²SCAN-D4": -3.4, "LC-ωPBE-D3(BJ)": 1.1, "ωB97M-V in C-PCM": -20.4}, "energy_without_thermal_terms_by_ωB97M-V_kJ_per_mol": -72.3, "centre": "Si2", "centre's_charge": 0.39, "centre's_neighbours": [{"atoms": "Si2–Br5", "group": "Br, which leaves", "length_ang": 2.815, "bond_order": 0.31, "charge": -0.66, "hydrogen_bonds_accepted": 0}, {"atoms": "Si2–Si1", "group": "SiH₃", "length_ang": 2.34, "bond_order": 0.98, "charge": 0.41, "angle_from_the_leaving_atom": 82}, {"atoms": "Si2–Si3", "group": "SiH₃", "length_ang": 2.34, "bond_order": 0.98, "charge": 0.4, "angle_from_the_leaving_atom": 82}, {"atoms": "Si2–Si4", "group": "SiH₃", "length_ang": 2.34, "bond_order": 0.98, "charge": 0.41, "angle_from_the_leaving_atom": 82}, {"atoms": "Si2–F6", "group": "F", "length_ang": 1.783, "bond_order": 0.41, "charge": -0.58, "hydrogen_bonds_accepted": 2, "angle_from_the_leaving_atom": 180}]}, {"point": "the products' complex", "molecules": "Si₄H₉F + Br⁻ + HF + H₂O", "free_energy_at_25_C_kJ_per_mol": {"ωB97M-V": -34.1, "PBE0-D3(BJ)": -21.6, "r²SCAN-D4": -26.0, "LC-ωPBE-D3(BJ)": -20.7, "ωB97M-V in C-PCM": -42.1}, "energy_without_thermal_terms_by_ωB97M-V_kJ_per_mol": -96.0, "centre": "Si2", "centre's_charge": 0.5, "centre's_neighbours": [{"atoms": "Si2–Br5", "group": "Br, which leaves", "length_ang": 3.1, "bond_order": 0.16, "charge": -0.69, "hydrogen_bonds_accepted": 1}, {"atoms": "Si2–Si1", "group": "SiH₃", "length_ang": 2.347, "bond_order": 0.97, "charge": 0.38}, {"atoms": "Si2–Si3", "group": "SiH₃", "length_ang": 2.348, "bond_order": 0.97, "charge": 0.39}, {"atoms": "Si2–Si4", "group": "SiH₃", "length_ang": 2.348, "bond_order": 0.97, "charge": 0.39}, {"atoms": "Si2–F6", "group": "F", "length_ang": 1.686, "bond_order": 0.52, "charge": -0.63, "hydrogen_bonds_accepted": 0}]}], "barrier": {"at_25_C_kJ_per_mol": {"ωB97M-V": 29.5, "PBE0-D3(BJ)": 36.3, "r²SCAN-D4": 32.8, "LC-ωPBE-D3(BJ)": 35.3, "ωB97M-V in C-PCM": 31.7}, "range_over_the_methods_kJ_per_mol": 6.8, "that_range_as_percent_of_ωB97M-V's_barrier": 23, "by_ωB97M-V_it_runs": "from the separate reactants to the reactants' complex", "its_parts_by_ωB97M-V_kJ_per_mol": {"energy_in_a_vacuum": -83.7, "the_continuum": 59.3, "zero_point_energy": 7.4, "thermal_enthalpy": 2.5, "minus_T_times_entropy": 44.1}, "the_same_rise_by_the_structures'_B3LYP-D4_kJ_per_mol": 35.3}, "rates": [{"celsius": 25, "barrier_by_ωB97M-V_kJ_per_mol": 29.5, "log10_of_the_rate_per_second_with_1_mol_per_L_of_etchant": {"ωB97M-V": 7.6, "PBE0-D3(BJ)": 6.4, "r²SCAN-D4": 7.0, "LC-ωPBE-D3(BJ)": 6.6, "ωB97M-V in C-PCM": 7.2}}, {"celsius": 80, "barrier_by_ωB97M-V_kJ_per_mol": 38.1, "log10_of_the_rate_per_second_with_1_mol_per_L_of_etchant": {"ωB97M-V": 7.2, "PBE0-D3(BJ)": 6.2, "r²SCAN-D4": 6.7, "LC-ωPBE-D3(BJ)": 6.4, "ωB97M-V in C-PCM": 6.9}}], "net_reaction": {"about": "That bond's reaction with the neutral reagent, between separate molecules in the continuum with no explicit water, each at 1 mol/L but for water, which is pure. Against eight measured equilibria, ωB97M-V's net reactions are 28 kJ/mol (109%) too favourable for the four in which HF replaces a borate's OH, and 6 (47%) off on average for the rest. Against the NBS tables (Wagman et al., J. Phys. Chem. Ref. Data 11, Suppl. 2, 1982), ωB97M-V in SMD hydrates a lone HF 14 kJ/mol (43%) too weakly, and a water 4 kJ/mol (16%) too strongly, which by itself makes the side with HF too high.", "smiles": "F + [SiH3][Si]([SiH3])([SiH3])Br >> Br + F[Si]([SiH3])([SiH3])[SiH3]", "free_energy_at_25_C_kJ_per_mol": {"ωB97M-V": -4.9, "PBE0-D3(BJ)": 5.1, "r²SCAN-D4": -7.2, "LC-ωPBE-D3(BJ)": -0.6, "CCSD(T)": -0.7, "ωB97M-V in C-PCM": -8.6}, "energy_without_thermal_terms_by_ωB97M-V_kJ_per_mol": 3.7}, "starts_in_the_search": 10696, "doubts": ["Some of these results are doubtful; see the notes after them."], "series": ["Si–Br, with H or SiH₃ on the centre, in which what changes is the number of SiH₃ groups on the centre", "Si(SiH₃)₃–Br with each etchant"], "structures_ang": {"the separate cluster": ["Si 1.921 -0.595 1.038", "Si -0.146 0.277 0.353", "Si -1.798 -1.371 0.111", "Si 0.032 1.670 -1.526", "Br -0.856 1.632 2.076", "H 1.742 -1.371 2.292", "H 2.877 0.517 1.278", "H 2.455 -1.486 -0.024", "H -1.923 -2.139 1.376", "H -3.098 -0.729 -0.208", "H -1.415 -2.291 -0.992", "H 0.496 0.867 -2.688", "H -1.294 2.265 -1.833", "H 1.008 2.754 -1.251"], "the reactants' complex": ["Si -0.206 -2.367 0.610", "Si 1.200 -0.508 0.363", "Si 2.292 -0.333 -1.702", "Si 0.464 1.511 1.297", "Br 3.076 -1.078 1.692", "F -3.240 0.632 -0.040", "F -3.612 2.749 0.793", "O -0.946 0.031 -1.068", "H -0.339 -3.078 -0.689", "H -1.554 -1.948 1.071", "H 0.356 -3.317 1.605", "H 1.393 0.131 -2.790", "H 3.420 0.627 -1.573", "H 2.846 -1.663 -2.071", "H 1.432 2.000 2.314", "H -0.853 1.317 1.956", "H 0.328 2.548 0.242", "H -3.438 1.778 0.413", "H -1.826 0.277 -0.662", "H -0.790 0.690 -1.760"], "held point 1": ["Si -0.462 0.051 -2.238", "Si 1.198 -0.054 -0.587", "Si 1.861 2.077 0.140", "Si 0.884 -1.536 1.201", "Br 3.060 -0.876 -1.697", "F -1.873 -0.888 0.199", "F -2.963 -2.849 0.741", "O -2.176 1.390 1.466", "H 0.202 0.591 -3.459", "H -1.552 0.985 -1.870", "H -0.992 -1.293 -2.568", "H 0.759 2.706 0.918", "H 2.182 2.937 -1.028", "H 3.063 1.965 1.007", "H 0.065 -0.937 2.281", "H 0.305 -2.822 0.743", "H 2.236 -1.818 1.760", "H -2.462 -1.955 0.496", "H -2.038 0.530 0.992", "H -1.298 1.795 1.504"], "intermediate 1": ["Si 1.591 -1.744 0.216", "Si -0.304 -0.412 -0.115", "Si -1.348 0.496 1.772", "Si -1.615 -0.828 -2.008", "Br -1.592 -2.743 0.795", "F 0.521 1.064 -0.681", "F -0.375 3.234 -1.576", "O 2.493 2.055 1.144", "H 1.718 -2.152 1.639", "H 1.550 -2.959 -0.637", "H 2.828 -0.989 -0.142", "H -0.871 -0.161 3.016", "H -2.825 0.362 1.688", "H -1.038 1.952 1.887", "H -3.063 -0.800 -1.677", "H -1.373 0.217 -3.046", "H -1.279 -2.142 -2.612", "H -0.058 2.396 -1.238", "H 3.188 1.381 1.109", "H 1.853 1.771 0.468"], "held point 2": ["Si 1.591 -1.744 0.216", "Si -0.304 -0.412 -0.115", "Si -1.348 0.496 1.772", "Si -1.615 -0.828 -2.008", "Br -1.592 -2.743 0.795", "F 0.521 1.064 -0.681", "F -0.375 3.234 -1.576", "O 2.493 2.055 1.144", "H 1.718 -2.152 1.639", "H 1.550 -2.959 -0.637", "H 2.828 -0.989 -0.142", "H -0.871 -0.161 3.016", "H -2.825 0.362 1.688", "H -1.038 1.952 1.887", "H -3.063 -0.800 -1.677", "H -1.373 0.217 -3.046", "H -1.279 -2.142 -2.612", "H -0.058 2.396 -1.238", "H 3.188 1.381 1.109", "H 1.853 1.771 0.468"], "the products' complex": ["Si -1.240 -0.587 1.509", "Si 0.666 -1.377 0.389", "Si 2.704 -0.966 1.480", "Si 0.685 -1.008 -1.929", "Br 0.973 1.701 0.187", "F 0.507 -3.052 0.503", "F -3.531 3.143 -0.059", "O -1.692 2.433 -1.532", "H -2.131 0.198 0.618", "H -2.029 -1.760 1.994", "H -0.896 0.229 2.701", "H 3.715 -0.361 0.576", "H 3.265 -2.266 1.957", "H 2.538 -0.098 2.674", "H 1.954 -0.393 -2.394", "H 0.554 -2.324 -2.626", "H -0.456 -0.168 -2.373", "H -2.788 2.838 -0.646", "H -0.880 2.200 -1.014", "H -1.919 1.621 -2.015"]}, "notes_on_the_results": {"doubts": ["The highest point of the climb is the reactants' complex, and no saddle, so the barrier is only a rough one."]}, "run_times": ["search by a learned potential (OrbMol-v2) plus a model of solvation, 5 runs (6 to 20 atoms): 19 to 1,060 s each on 16 vCPUs (AMD EPYC, Intel Xeon).", "convergence of saddles, with the descents to their ends, by B3LYP-D4 in C-PCM water, in PySCF, 2 runs (20 atoms): 240 to 369 s each on 8 vCPUs (AMD EPYC).", "relaxation of the lowest candidates by B3LYP-D4 in C-PCM water, in PySCF, 5 runs (14 to 20 atoms): 30 to 317 s each on 8 vCPUs (AMD EPYC, Intel Xeon).", "vibrations by B3LYP-D4 in C-PCM water, in PySCF, 7 runs (14 to 20 atoms): 146 to 419 s each on 16 vCPUs (AMD EPYC, Intel Xeon).", "def2-TZVPD single points in PySCF, in four functionals in SMD water, and in ωB97M-V also in C-PCM and a vacuum, 11 runs (2 to 20 atoms): 11 to 623 s each on 4 vCPUs (AMD EPYC, Intel Xeon).", "relaxed scan of a bond by B3LYP-D4 in C-PCM water, in PySCF (20 atoms): 102 s on 8 vCPUs (AMD EPYC).", "search by a learned potential (OrbMol-v2) plus a model of solvation, 3 runs (2 to 6 atoms): 11 to 308 s each on 4 vCPUs (AMD EPYC).", "relaxation of the lowest candidates by B3LYP-D4 in C-PCM water, in PySCF, 6 runs (2 to 14 atoms): 12 to 71 s each on 4 vCPUs (AMD EPYC).", "vibrations by B3LYP-D4 in C-PCM water, in PySCF, 5 runs (2 to 6 atoms): 7 to 24 s each on 4 vCPUs (AMD EPYC)."]}